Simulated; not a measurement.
{"title": "Electromigration barriers: the Ir adatom on Ir(111)", "crystal": {"formula": "Ir", "structure": "fcc", "space group": "Fm-3m (225)", "r²SCAN conventional cell's edges in Å, and its angles": [3.845, 3.845, 3.845, 90.0, 90.0, 90.0]}, "face": "An ideal cut, bare and relaxed, with no search for a reconstruction. Of the 3 densest lattice planes that were compared, this has the lowest r²SCAN surface energy, as the mean of a cut's two sides.", "method": "Plane-wave PAW DFT, in a periodic slab of 80 atoms, 8.8 Å thick, with its lowest layers held, about 15 Å of vacuum and a dipole correction, at the perfect crystal's lattice at 0 K, with no spin–orbit coupling or zero-point energy. The learned potential PET-MAD proposed the starting structures, and gives none of the values. Structures and vibrations are r²SCAN's, without spin, with 0.25 eV of Gaussian smearing and k-points about 0.19 Å⁻¹ apart. Energies are single points on an interpolated mesh that is twice as fine, extrapolated from 0.15 eV of smearing to none, each with a search for lower electronic and magnetic states at 0.33 Å⁻¹. PBEsol and RPBE take those structures, scaled to their own volumes of the crystal. The smooth cutoff's middle is 570 eV in r²SCAN and 360 eV in the others. The vibrations of form 2 were run separately, in 3 minutes on an H100, and aren't among its listed runs.", "lab_check": "This method missed its lab check. The main method differed from 11 measured barriers of a metal's own adatom, on faces of Al, Cu, Ir, Rh and W, by 22% on average (9 too high), and gave no value for 1 more. Our limit for passing is 20%. Vacancies, formation energies and compounds' faces are unchecked.", "our_tests": "In r²SCAN, on pure metals, larger slabs moved 47 defects' easiest barriers on average by 5% of their mean size (0.29 eV at most, and 8 by over 10%), their formation energies by 10% (0.22 eV, and 22), and 39 activation energies by 4% (0.28 eV, and 7). Denser k-points moved barriers and activation energies by under 1% on average, and δD's prefactor by up to twofold. Compounds' faces weren't tested so. A search can miss a lower form or route. ", "about": "As this defect travels it carries 1 Ir atom with it. A migration barrier is the highest saddle of the lowest route found on which the defect advances without end, over the lowest form that has the same atoms, which needn't lie on that route. How much it carries depends on its number too, so the activation energy adds its formation energy, with atoms taken from or given to the bulk. δD is its number per area in equilibrium, with its vibrations' entropy, times its diffusion coefficient and an atom's volume, on a terrace with no steps or thermal expansion. Neither δD nor the activation energy is given where it forms for under 0.15 eV in this slab, since a face with so cheap a defect wouldn't stay as it was cut. Rates are from classical harmonic transition-state theory, with the forms in equilibrium with each other, and are poor for barriers under about 0.15 eV. All methods use r²SCAN's vibrations of all the free atoms, in which any mode under 0.6 THz counts as that, but for a saddle's unstable one. Diffusion is that of a walk on the listed hops. A hop with no prefactor of its own takes that of r²SCAN's limiting one, and a form with no vibrations of its own takes the entropy of r²SCAN's lowest. The walk's count of parallel paths can be threefold off. The temperatures stand for a working chip, an accelerated test and the hottest step in making its wiring, at zero pressure. The current's force isn't calculated here. Lengths are in Å, volumes in Å³, charges in e and moments in μB. Bader charges are rough, and are left out where the program found their basins unstable.", "search": {"about": "The potential tried the extra atom's hops, alone and in exchange with a neighbour. The defect could have at most two further misplaced atoms or empty sites, within about 5 Å, and no deeper than 1.6 Å. It sought no saddle over 7 eV. r²SCAN screened the likely hops by single points, and refined the lowest routes by climbing-image elastic bands.", "on the potential": {"forms": 2, "elastic bands": 25}, "in r²SCAN": {"single points": 4, "relaxations": 2, "elastic bands": 1}}, "formation energy of its lowest form, eV": {"r²SCAN": 1.84, "PBEsol": 2.05, "RPBE": 1.62, "spread": "0.43 eV, or 24% of their mean size"}, "supercell": [[-5.4376, 9.4182, 0.0], [-10.8752, 0.0, 0.0], [0.0, 0.0, 24.0]], "top layers of the clean face, in r²SCAN": {"Ir": {"mean Bader charge": -0.07}}, "forms, with energies over each method's lowest": [{"form": 1, "energy, eV": {"r²SCAN": 0.0, "PBEsol": 0.0, "RPBE": 0.0}, "in r²SCAN": {"parts": [{"part": "Ir adatom", "height over the top": 1.82, "straight beneath": "Ir, 4.0 down", "neighbours": {"Ir": "3 at 2.44"}, "Bader charge": -0.05, "moment": 0.98}], "structure": {"elements, in order": "Ir81", "positions": [[-10.8752, 7.8485, 6.5], [-12.2346, 7.0637, 8.7199], [-9.5158, 5.494, 6.5], [-10.8752, 4.7091, 8.7199], [-8.1564, 7.8485, 6.5], [-9.5158, 7.0637, 8.7199], [-8.1564, 3.1394, 6.5], [-9.5158, 2.3546, 8.7199], [-6.797, 5.494, 6.5], [-8.1564, 4.7091, 8.7199], [-5.4376, 7.8485, 6.5], [-6.797, 7.0637, 8.7199], [-6.797, 0.7849, 6.5], [-8.1564, 0.0, 8.7199], [-5.4376, 3.1394, 6.5], [-6.797, 2.3546, 8.7199], [-4.0782, 5.494, 6.5], [-5.4376, 4.7091, 8.7199], [-13.5941, 7.8485, 6.5], [-4.0782, 7.0637, 8.7199], [-4.0782, 0.7849, 6.5], [-5.4376, 0.0, 8.7199], [-2.7188, 3.1394, 6.5], [-4.0782, 2.3546, 8.7199], [-12.2346, 5.494, 6.5], [-2.7188, 4.7091, 8.7199], [-1.3594, 0.7849, 6.5], [-2.7188, 0.0, 8.7199], [-10.8752, 3.1394, 6.5], [-1.3594, 2.3546, 8.7199], [-9.5158, 0.7849, 6.5], [0.0, 0.0, 8.7199], [-9.5158, 8.6352, 10.9238], [-10.8733, 7.8473, 13.1287], [-12.225, 7.0508, 15.3087], [-8.1546, 6.2777, 10.9238], [-9.5157, 5.4958, 13.1287], [-10.8813, 4.7234, 15.3086], [-6.7945, 8.6347, 10.9256], [-8.1581, 7.8473, 13.1287], [-9.5157, 7.0634, 15.3047], [-6.7919, 3.9282, 10.9202], [-8.1657, 3.1311, 13.1509], [-9.5157, 2.4914, 15.3893], [-5.4386, 6.2723, 10.9201], [-6.7966, 5.4936, 13.1386], [-8.1501, 4.7234, 15.3086], [-14.9534, 8.6304, 10.9336], [-5.4352, 7.8606, 13.151], [-6.8064, 7.0508, 15.3087], [-5.4314, 1.5719, 10.9201], [-6.8087, 0.7805, 13.151], [-8.0376, -0.0688, 15.3895], [-4.0781, 3.9241, 10.938], [-5.4458, 3.1344, 13.1345], [-6.772, 2.3687, 15.3105], [-13.593, 6.2723, 10.9201], [-4.0781, 5.5033, 13.1345], [-5.4318, 4.7056, 15.3082], [-12.237, 8.6347, 10.9256], [-13.5962, 7.8606, 13.1509], [-4.078, 7.0346, 15.3104], [-2.7248, 1.5719, 10.9201], [-4.0781, 0.785, 13.1386], [-5.4218, -0.0022, 15.3087], [-12.2396, 3.9282, 10.9201], [-2.7104, 3.1344, 13.1345], [-4.0781, 2.3608, 15.3082], [-10.8769, 6.2777, 10.9238], [-12.2348, 5.4936, 13.1386], [-2.7243, 4.7055, 15.3082], [-10.8777, 1.5711, 10.9336], [-1.3475, 0.7805, 13.151], [-2.7343, -0.0022, 15.3087], [-9.5158, 3.9213, 10.9256], [-10.8657, 3.1311, 13.1509], [-1.3842, 2.3688, 15.3105], [-8.1538, 1.5711, 10.9336], [-9.5157, 0.7846, 13.1655], [-0.1185, -0.0688, 15.3896], [1.3597, 0.7848, 17.1325]]}}}, {"form": 2, "energy, eV": {"r²SCAN": 0.07, "PBEsol": 0.11, "RPBE": 0.09}, "in r²SCAN": {"parts": [{"part": "Ir adatom", "height over the top": 1.89, "straight beneath": "Ir, 6.3 down", "neighbours": {"Ir": "3 at 2.45"}, "moment": 1.06}], "its vibrations' entropy over form 1's, in k": 0.8, "its share of these defects at 300 °C": 0.34}}], "hops, with energies likewise": [{"hop": 1, "from form": 1, "to form": 2, "moves": ["Ir goes 1.57 Å"], "saddle, eV": {"r²SCAN": 0.36, "PBEsol": 0.4, "RPBE": 0.36}, "r²SCAN Vineyard prefactor from form 1, THz": 2.9}], "directions": {"in any direction": {"the hops in one period of r²SCAN's route, each in some orientation and sense": [1, 1], "limiting hop": {"r²SCAN": 1, "PBEsol": 1, "RPBE": 1}, "migration barrier, eV": {"r²SCAN": 0.36, "PBEsol": 0.4, "RPBE": 0.36, "spread": "0.05 eV, or 13% of their mean size"}, "activation energy, with its formation, eV": {"r²SCAN": 2.2, "PBEsol": 2.45, "RPBE": 1.98, "spread": "0.47 eV, or 21% of their mean size"}, "rates": {"r²SCAN unstable mode, i THz": 2.0, "r²SCAN Vineyard prefactor from form 1, in the fixed cell, THz": 2.9, "log10 of the passages over one such saddle each way, per second, over the number of defects in the lowest form": {"100 °C": {"r²SCAN": 7.6, "PBEsol": 7.0, "RPBE": 7.5, "spread": 0.6}, "300 °C": {"r²SCAN": 9.3, "PBEsol": 8.9, "RPBE": 9.3, "spread": 0.4}, "400 °C": {"r²SCAN": 9.8, "PBEsol": 9.4, "RPBE": 9.7, "spread": 0.4}}}, "log10 of the defect's own diffusion coefficient at 300 °C, in cm²/s": {"r²SCAN": -6.3, "PBEsol": -6.6, "RPBE": -6.3}, "log10 of δD, in cm³/s": {"100 °C": {"r²SCAN": -39.6, "PBEsol": -43.1, "RPBE": -36.7, "spread": 6.4}, "300 °C": {"r²SCAN": -29.2, "PBEsol": -31.5, "RPBE": -27.3, "spread": 4.2}, "400 °C": {"r²SCAN": -26.4, "PBEsol": -28.3, "RPBE": -24.8, "spread": 3.5}}, "limiting saddle, in r²SCAN": {"moving atoms": [{"element": "Ir", "off the straight line": 0.05, "neighbours": {"Ir": "2 at 2.39, 1 at 2.96, 1 at 3.01"}, "Bader charge": -0.04, "moment": 1.29}], "structure": {"elements, in order": "Ir81", "positions": [[-10.8752, 7.8485, 6.5], [-12.2346, 7.0637, 8.7199], [-9.5158, 5.494, 6.5], [-10.8752, 4.7091, 8.7199], [-8.1564, 7.8485, 6.5], [-9.5158, 7.0637, 8.7199], [-8.1564, 3.1394, 6.5], [-9.5158, 2.3546, 8.7199], [-6.797, 5.494, 6.5], [-8.1564, 4.7091, 8.7199], [-5.4376, 7.8485, 6.5], [-6.797, 7.0637, 8.7199], [-6.797, 0.7849, 6.5], [-8.1564, 0.0, 8.7199], [-5.4376, 3.1394, 6.5], [-6.797, 2.3546, 8.7199], [-4.0782, 5.494, 6.5], [-5.4376, 4.7091, 8.7199], [-13.5941, 7.8485, 6.5], [-4.0782, 7.0637, 8.7199], [-4.0782, 0.7849, 6.5], [-5.4376, 0.0, 8.7199], [-2.7188, 3.1394, 6.5], [-4.0782, 2.3546, 8.7199], [-12.2346, 5.494, 6.5], [-2.7188, 4.7091, 8.7199], [-1.3594, 0.7849, 6.5], [-2.7188, 0.0, 8.7199], [-10.8752, 3.1394, 6.5], [-1.3594, 2.3546, 8.7199], [-9.5158, 0.7849, 6.5], [0.0, 0.0, 8.7199], [-9.5138, 8.6359, 10.9258], [-10.8694, 7.8462, 13.1323], [-12.2313, 7.0487, 15.2986], [-8.1533, 6.2794, 10.9258], [-9.515, 5.5002, 13.1323], [-10.8866, 4.7196, 15.2986], [-6.7926, 8.636, 10.9288], [-8.1499, 7.8523, 13.1378], [-9.5079, 7.0682, 15.3101], [-6.7948, 3.9262, 10.9305], [-8.1748, 3.134, 13.1554], [-9.5509, 2.486, 15.3537], [-5.4392, 6.2767, 10.9288], [-6.798, 5.4934, 13.1441], [-8.1402, 4.7532, 15.3127], [-14.9507, 8.6283, 10.9273], [-5.4321, 7.8626, 13.1563], [-6.7909, 7.0736, 15.3168], [-5.4349, 1.5707, 10.9305], [-6.8109, 0.7717, 13.1554], [-8.0601, -0.096, 15.3538], [-4.0817, 3.9223, 10.9337], [-5.4632, 3.1247, 13.1657], [-6.8093, 2.3475, 15.3707], [-13.5975, 6.2624, 10.9079], [-4.0826, 5.4952, 13.1343], [-5.4334, 4.7089, 15.3127], [-12.2352, 8.6313, 10.9276], [-13.5973, 7.8481, 13.1356], [-4.0798, 7.0405, 15.3068], [-2.7215, 1.5694, 10.9287], [-4.0792, 0.7843, 13.1441], [-5.3913, -0.008, 15.3127], [-12.2506, 3.9296, 10.9079], [-2.7199, 3.135, 13.1343], [-4.0763, 2.3583, 15.3127], [-10.8771, 6.2778, 10.9236], [-12.2386, 5.4917, 13.1265], [-2.7188, 4.7091, 15.3036], [-10.8782, 1.5747, 10.9273], [-1.3445, 0.7826, 13.1563], [-2.7072, 0.0004, 15.3168], [-9.5179, 3.9248, 10.9276], [-10.8772, 3.1368, 13.1356], [-1.3803, 2.3648, 15.3068], [-8.1531, 1.5716, 10.9297], [-9.5116, 0.7873, 13.1389], [0.0219, 0.0126, 15.3602], [2.0633, 1.1914, 17.2244]]}}}}, "repeated in a wider and thicker slab of 150 sites, with no vibrations": {"formation energy, eV": {"r²SCAN": 1.83, "PBEsol": 2.05, "RPBE": 1.61}, "migration barrier, eV": {"in any direction": {"r²SCAN": 0.35, "PBEsol": 0.41, "RPBE": 0.37}}, "notes": ["The search found other magnetic states, lower by up to 0.10 eV in r²SCAN. Their energies are used, but their structures weren't relaxed again. r²SCAN tends to overstate metals' magnetism."]}, "for reference, copper's adatom on (111), calculated alike": {"migration barrier, eV": {"r²SCAN": 0.05, "PBEsol": 0.05, "RPBE": 0.05}, "activation energy, with its formation, eV": {"r²SCAN": 0.94, "PBEsol": 0.99, "RPBE": 0.75}}, "doubts": ["Some of these results are doubtful; see the notes after them."], "notes_on_the_results": {"doubts": ["The search found other magnetic states, lower by up to 0.10 eV in r²SCAN. Their energies are used, but their structures weren't relaxed again. r²SCAN tends to overstate metals' magnetism."]}, "run_times": ["r²SCAN relaxation of the crystal, and its stresses in each functional, in the DFT code (1 atoms): 17 s on 16 vCPUs (AMD EPYC).", "r²SCAN relaxation of the clean face in the DFT code, 2 runs (5 to 6 atoms): 6 s each on 16 vCPUs (AMD EPYC).", "r²SCAN relaxation, 6 runs (80 to 151 atoms): 8 to 18 s each on one H200.", "r²SCAN single point, with a search for lower electronic states, in the DFT code, 8 runs (80 to 151 atoms): 29 to 85 s each on one H200.", "PBEsol single point, with a search for lower electronic states, in the DFT code, 8 runs (80 to 151 atoms): 13 to 33 s each on one H200.", "RPBE single point, with a search for lower electronic states, in the DFT code, 8 runs (80 to 151 atoms): 20 to 38 s each on one H200.", "r²SCAN vibrations in the DFT code, 3 runs (80 to 81 atoms): 30 to 487 s each on one H200.", "search for forms and paths on a learned potential, 2 runs (81 to 151 atoms): 276 to 510 s each on 16 vCPUs (AMD EPYC, Intel Xeon).", "r²SCAN single points on proposed structures in the DFT code, 2 runs (81 to 151 atoms): 15 to 20 s each on one H200.", "r²SCAN climbing-image elastic band in the DFT code, 2 runs (81 to 151 atoms): 34 to 48 s each on one H200."]}